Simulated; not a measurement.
{"formula": "Cu2HgSiTe2S2", "space_group": "C2", "property": "self-trapping of a carrier as a small polaron", "of": {"carrier": "hole"}, "method": {"name": "r²SCAN supercell at one k-point, searched from several distortions in PBEsol, with the carrier's self-interaction avoided by taking its energy from an orbital of the distorted, neutral cell and its forces from a run with a twentieth of it", "program": "VASP 6.6.1, with our DFT code for the permittivities", "known_error": "In 34 cases in oxides and halides, of which only three were free holes, it agreed with measurement on whether a carrier traps itself."}, "notes": ["A starting distortion around a single atom was calculated for Cu, Te and S, and for no other element.", "Only a few of the crystal's bonds and sites were distorted, so a trap elsewhere isn't ruled out.", "The values leave out spin–orbit coupling.", "The remaining notes are on the crystal's structure and ground state.", "r²SCAN puts Cu's and Ag's filled d levels too high, so such a compound's gap is typically 0.6 to 1.1 eV too narrow, and can close."], "structure": {"cell": {"a": 12.314, "b": 5.816, "c": 5.8, "beta": 116.01}, "sites": [["Cu", "4c", 0.2499, 0, 0.3033], ["Hg", "2a", 0, 0.5007, 0], ["Si", "2b", 0, 0.0482, 0.5], ["Te", "4c", 0.1412, 0.7927, 0.861], ["S", "4c", 0.1261, 0.2376, 0.4032]], "relaxed_in": "r²SCAN", "starting_structure": "a calculated one from the Open Quantum Materials Database"}, "values": {"trapping_energy_eV": 0.0}, "ground_state": {"method": "r²SCAN", "program": "our DFT code", "energy_above_hull_meV_per_atom": 76, "magnetic_order": "none"}, "notes_on_the_results": {"notes": ["The supercell has 48 atoms, and its images lie 10.8 Å apart. In that cell, at one mean-value k-point, away from Γ, VASP relaxed seven starting distortions with PBEsol, in which none bound the hole, and then the likeliest of them with r²SCAN. In r²SCAN, at that k-point, the undistorted cell's highest filled orbital is 57% on Cu, 30% on Te and 11% on S, counting only what lies within spheres about the atoms.", "No self-trapped hole was found. From the likeliest starting structure it spread too far to count as localised in both functionals, even when the forces that it exerts on the atoms were artificially increased. So the trapping energy is given as 0. A large polaron, wider than the cell, isn't ruled out."]}, "run_times": {"this_property": ["Our DFT code, r²SCAN single point (8 atoms, 48 k-points): 9 s on 4 vCPUs (AMD EPYC).", "Our DFT code, r²SCAN DFPT permittivity and Born charges with their ground state (8 atoms, 50 k-points): 2.5 min on 16 vCPUs (AMD EPYC).", "Our DFT code, r²SCAN DFPT Γ-point phonons with their ground state (8 atoms, 50 k-points): 13 min on 16 vCPUs (Intel Xeon)."]}}